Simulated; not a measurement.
{"formula": "Mg16ZrAl12", "space_group": "R3m", "property": "plasma frequency and Fermi velocity", "method": {"name": "r²SCAN", "program": "The DFT code and BoltzTraP2 26.3.1", "known_error": "In our tests on 28 metals, its plasma frequencies missed the measured ones by 13% in the median and were mostly too high, most of all in the magnets Fe and FeSn, at 1.7 and 2.6 times the measured."}, "notes": ["BoltzTraP2 interpolated the bands from 6566 irreducible k-points. The sums over the Fermi surface are at 300 K, without spin–orbit coupling. The plasma frequency is Drude's, unscreened. All electrons are taken to have one mean free path λ, which isn't calculated. Correlations that make electrons heavier are left out."], "caution": "The crystal's structure or ground state is in some doubt; see the notes after the results.", "values": {"plasma_frequency_eV": 3.31, "rms_fermi_velocity_1e5_m_per_s": 4.73, "resistivity_times_mean_free_path_1e-16_ohm_m2": 23.9, "lowest_plasma_frequency_eV": 3.17, "highest_plasma_frequency_eV": 3.38, "resistivity_times_mean_free_path_along_best_axis_1e-16_ohm_m2": 22.6, "resistivity_times_mean_free_path_along_worst_axis_1e-16_ohm_m2": 26.8}, "structure": {"cell": {"a": 14.95, "c": 8.775}, "sites": [["Mg", "3a", 0, 0, 0], ["Mg", "9b", 0.1086, 0.8914, 0.4938], ["Mg", "9b", 0.1133, 0.8867, 0.8795], ["Mg", "9b", 0.199, 0.801, 0.1144], ["Mg", "18c", 0.0327, 0.3604, 0.359], ["Zr", "3a", 0, 0, 0.3676], ["Al", "9b", 0.2119, 0.7881, 0.595], ["Al", "9b", 0.2728, 0.7272, 0.35], ["Al", "18c", 0.0013, 0.1799, 0.1845]], "relaxed_in": "r²SCAN", "starting_structure": "a calculated one from the Materials Project"}, "ground_state": {"method": "r²SCAN", "program": "dft", "energy_above_hull_meV_per_atom": 36, "magnetic_order": "none"}, "notes_on_the_results": {"notes": ["The plasma frequency is 3.38 eV in the ab plane and 3.17 along c, with a root mean square of 3.31. On their own k-mesh, these sums have 0.37 states per eV and atom at the Fermi level.", "The resistivity times λ is 22.6 × 10⁻¹⁶ Ω m² in the ab plane and 26.8 along c, with a harmonic mean of 23.9.", "The remaining notes are on the crystal's structure and ground state.", "Learned potentials relaxed some other structures of this formula and put them higher, and DFT didn't calculate them, so one may still be lower."]}, "run_times": {"this_property": ["r²SCAN single point with band energies, 19 runs (29 atoms, 5×5×5 k-mesh): from 21 s (bands at 26 k-points) to 5.0 min (bands at 1,094 k-points) on 16 vCPUs, summing to 38 min.", "BoltzTraP2, band interpolation and Boltzmann transport, 6 runs (29 atoms, 11 bands): from 4 s (26 irreducible k-points) to 47 s (2,290 irreducible k-points) on 4 vCPUs (AMD EPYC), summing to 77 s.", "BoltzTraP2, band interpolation and Boltzmann transport (29 atoms, 11 bands, 6,566 irreducible k-points): 3.1 min on 32 vCPUs (AMD EPYC).", "Together these used 12 vCPU-hours."]}}